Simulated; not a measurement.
{"formula": "YBiO2S", "space_group": "P3m1", "property": "dielectric response", "method": {"name": "r²SCAN perturbation theory, at 0 K", "program": "dft", "known_error": "In our tests of r²SCAN on salts of Pb or Bi, without spin–orbit coupling, the static permittivity was typically 17% from the measured one and up to 68% (12 crystals), and no electronic permittivity under 10 was compared with a measurement."}, "notes": ["r²SCAN can greatly overstate the polar distortion of a salt of Pb or Bi, and the frequencies and the static permittivity may then be well off.", "The indices and the reflectance, at normal incidence, hold well below the gap and above the vibrations, and the polarisability is by Clausius and Mossotti's relation. A single permittivity is a mean over directions, and the single index and the reflectance follow from the mean electronic permittivity. The principal indices are listed lowest first, and the birefringence is their spread.", "Tensors have x along a and y in the plane of a and b, and a Born tensor is that of the atom at its site's listed position, with a row for each direction of the field. An element's sites are numbered in the structure's order.", "The listed frequencies are harmonic, at Γ and transverse, with each degenerate set given once. Stability away from Γ wasn't calculated.", "The static permittivity is for a cell that keeps its shape, so it leaves out any part from a piezoelectric strain.", "The remaining notes are on the crystal's structure and ground state.", "Without spin–orbit coupling, the gap in r²SCAN of a compound of Pb, Bi or Po can be far wider than the real one, as it is in PbTe and Bi₂Te₃.", "With spin–orbit coupling a gap in r²SCAN is usually too narrow, so it needn't be nearer the real one than the gap without."], "caution": "Some of these results are doubtful; see the notes after them.", "structure": {"cell": {"a": 3.868, "c": 6.74}, "sites": [["Y", "1a", 0, 0, 0], ["Bi", "1b", "1/3", "2/3", 0.4373], ["O", "1a", 0, 0, 0.3376], ["O", "1b", "1/3", "2/3", 0.0901], ["S", "1c", "2/3", "1/3", 0.733]], "relaxed_in": "r²SCAN", "starting_structure": "a calculated one from the Open Quantum Materials Database"}, "values": {"static_permittivity": 28.2, "electronic_permittivity": 6.56, "ionic_permittivity": 21.6, "refractive_index": 2.56, "principal_refractive_indices": [2.557, 2.557, 2.572], "birefringence": 0.015, "reflectance_below_the_gap": 0.192, "electronic_polarisability_Å3_per_formula_unit": 13.5, "static_permittivity_tensor": [[27.0, 0, 0], [0, 27.0, 0], [0, 0, 30.5]], "electronic_permittivity_tensor": [[6.54, 0, 0], [0, 6.54, 0], [0, 0, 6.62]], "born_charges_e": [{"site": "Y", "mean": 4.08, "tensor": [[3.75, 0, 0], [0, 3.75, 0], [0, 0, 4.73]]}, {"site": "Bi", "mean": 4.88, "tensor": [[4.97, 0, 0], [0, 4.97, 0], [0, 0, 4.72]]}, {"site": "O1", "mean": -3.22, "tensor": [[-3.49, 0, 0], [0, -3.49, 0], [0, 0, -2.7]]}, {"site": "O2", "mean": -2.95, "tensor": [[-2.54, 0, 0], [0, -2.54, 0], [0, 0, -3.78]]}, {"site": "S", "mean": -2.78, "tensor": [[-2.69, 0, 0], [0, -2.69, 0], [0, 0, -2.97]]}], "infrared_active_frequencies_cm-1": [94, 162, 183, 236, 314, 385, 403, 440], "permittivity_that_each_adds": [3.21, 5.49, 6.68, 1.68, 3.72, 0.04, 0.59, 0.2], "other_optical_frequencies_cm-1": [], "highest_polar_longitudinal_frequency_cm-1": 531}, "ground_state": {"method": "r²SCAN", "program": "dft", "energy_above_hull_meV_per_atom": 61, "magnetic_order": "none"}, "notes_on_the_results": {"notes": ["The k-mesh may be coarse for the vibrations. It wasn't refined further, since a small error in their forces would change the static permittivity by under 4%.", "Of the 21.6 that the ions add to the mean permittivity, 6.68 comes from the vibration at 183 cm⁻¹ (kinetic energy 73% S and 24% Y), 5.49 from that at 162 cm⁻¹ (45% S, 32% Bi and 17% O) and 3.72 from that at 314 cm⁻¹ (87% O). The lowest vibration that adds 0.1 or more is at 94 cm⁻¹ (46% Y, 40% Bi and 10% S), and adds 3.21. The polar vibrations' mean frequency, weighted by what each adds and taken over inverse squares, is 160 cm⁻¹.", "The lowest optical vibration's kinetic energy is 46% Y, 40% Bi and 10% S, and the highest one's 96% O."]}, "run_times": {"this_property": ["r²SCAN DFPT Γ-point phonons, permittivity and Born charges with their ground state (5 atoms, 144 k-points, further k-points of its own for the field's response): 23 s on 4 vCPUs (Intel Xeon)."]}}